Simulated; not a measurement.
{"material": "amorphous Mg₀.₅Y₀.₅O₀.₉₁N₀.₂₃ on monolayer WS₂", "family": "amorphous insulators on monolayer channels", "design": {"channel": "WS2", "host": "Y", "guest": "Mg", "share": 0.5, "nitrogen": 0.2}, "what": "one periodic stack of amorphous Mg₀.₅Y₀.₅O₀.₉₁N₀.₂₃ and monolayer WS₂, with two interfaces", "formula": "Mg29W12Y29H8N13O57S24", "method": "A stack is periodic, with one perfect trigonal prismatic sheet of 12 formula units between the two faces of a film of the insulator. The film was melted and quenched alone by the learned potential PET-MAD, with every mass set to 25 u, and four hydrogens on each face, which extra anions balance (two H₂O in an oxide). Restraints kept it within 21 Å, the anions apart, and each hydrogen on an anion near its face. That potential, with D3's dispersion, laid the sheet on the film and set the stack's height. Then r²SCAN+rVV10 relaxed its atoms for up to about eight steps at Γ, and r²SCAN at one other k-point lined up the sheet and the film's middle by the potentials at their atoms. The insulator's edges are medians over 6 cells of the glass alone, which PET-MAD quenched and r²SCAN relaxed. They are from PBE0 with 1/ε∞ of exact exchange, in one snapshot of PET-MAD's zero-point and 300 K vibrations. The sheet is cut from the 2H crystal, as r²SCAN+rVV10 relaxes that. Its edges are the free sheet's in HSE06, each moved as spin–orbit coupling moves r²SCAN's. The code is our DFT code, but for the crystal, the spin–orbit shifts and the glass's ε∞, which are VASP's.", "check_against_measurements": {"summary": "This method failed its check, against 20 barriers for holes by photoemission on MoS₂ and WS₂ of one or more layers. A change of insulator was 1.31 eV off (root mean square), where 0.5 was allowed and predicting no change gives 1.28. The values were 1.0 eV off, and the worst, one each of TiO₂ and ZnO, 2.5 eV. Three changes of channel on silica were 0.95 eV off, against 0.57. Six conduction edges by internal photoemission were from 0.4 eV too low to 1.4 eV too high. These figures are from before hydrogen was tethered to the anions in the melt. The channel's gap, which the barrier for electrons subtracts, is unchecked, as are the density, the permittivity and the bonds.", "properties": {}}, "caveats": ["The barriers rest on the dipoles of the film's faces, which the potential and the assumed amount of hydrogen set, and the standard errors leave that out. The potential feels no long-range field, and nothing keeps a film unpolarised. So a stack's barriers are for the film's middle, between faces whose own can differ by 2 eV. An insulator that is grown on a sheet may meet it quite differently, and its screening of the sheet's gap isn't included.", "A stack has a gap if r²SCAN gives it over 0.3 eV at its one k-point. The others are averaged in, and the mean is unsound if they are the majority.", "By our own rule, a cell is partly crystallised if its cations' strongest Bragg peak is over half a perfect crystal's. Glassy ones have 0.15 to 0.4 of it, and some lie between.", "The hybrid's gaps of these glasses can miss those of real films by about 2 eV either way. Silica's is 9.9 eV against a measured 8.9 (Afanas'ev and Stesmans, 2000).", "The quick quench leaves defects in some films, such as molecules of water, or silicon with under four anions."], "against_photoemission": "This very pair wasn't compared. In the check's Y₂O₃ on monolayer WS₂, the barrier for holes is 1.40 eV below one group's measured value. Nitrogen moves the valence edge, and this design may miss by another amount.", "this_stack": {"electron_barrier_ev": null, "hole_barrier_ev": null, "r2scan_gap_at_one_k_point_ev": 0.081}, "mean_of_all_stacks": {"electron_barrier_ev": null, "hole_barrier_ev": null, "percent_with_a_gap": 31.25}, "partly_crystallised": false, "strongest_bragg_peak_of_the_cations": 0.203, "closest_pair_across_without_hydrogen": {"atoms": "S–O", "angstrom": 2.74}, "hydrogens_on_no_anion": 0, "oxygens_with_two_or_more_hydrogens": 0, "quench_ps": 15.0, "structure_from_learned_potential": {"lattice_angstrom": [[10.97, 0.0, 0.0], [-5.485, 9.5, 0.0], [0.0, 0.0, 25.102]], "sites_fractional": [["W", 0.1339, 0.6188, 0.0551], ["S", 0.8024, 0.2883, 0.995], ["S", 0.8017, 0.2858, 0.1198], ["W", 0.3019, 0.954, 0.0554], ["S", 0.9658, 0.6196, 0.9949], ["S", 0.9715, 0.622, 0.1193], ["W", 0.135, 0.1203, 0.0571], ["S", 0.8016, 0.787, 0.9956], ["S", 0.8033, 0.7883, 0.1201], ["W", 0.302, 0.4525, 0.056], ["S", 0.9682, 0.1198, 0.9949], ["S", 0.9683, 0.1202, 0.1201], ["W", 0.4696, 0.7866, 0.0551], ["S", 0.1346, 0.4515, 0.9935], ["S", 0.1355, 0.4546, 0.1176], ["W", 0.4664, 0.2858, 0.0577], ["S", 0.1343, 0.9536, 0.9938], ["S", 0.1383, 0.9545, 0.1189], ["W", 0.6365, 0.621, 0.0583], ["S", 0.3018, 0.2861, 0.9945], ["S", 0.3006, 0.2872, 0.1199], ["W", 0.802, 0.9539, 0.0575], ["S", 0.471, 0.619, 0.9941], ["S", 0.4681, 0.6214, 0.1184], ["W", 0.6357, 0.1207, 0.0564], ["S", 0.3021, 0.7867, 0.9929], ["S", 0.3008, 0.7838, 0.1153], ["W", 0.8035, 0.4535, 0.0583], ["S", 0.4695, 0.1219, 0.9941], ["S", 0.4687, 0.1199, 0.1178], ["W", 0.9694, 0.7879, 0.0572], ["S", 0.6348, 0.4516, 0.9982], ["S", 0.6353, 0.4532, 0.1204], ["W", 0.968, 0.2857, 0.0571], ["S", 0.6372, 0.9548, 0.9939], ["S", 0.6323, 0.9523, 0.1185], ["N", 0.1087, 0.4335, 0.2732], ["O", 0.0229, 0.6134, 0.6637], ["Mg", 0.2177, 0.7517, 0.5045], ["Y", 0.405, 0.3051, 0.4095], ["Mg", 0.702, 0.2422, 0.6582], ["Y", 0.7536, 0.4556, 0.8301], ["O", 0.3151, 0.9057, 0.3245], ["O", 0.157, 0.0769, 0.8305], ["O", 0.3083, 0.6802, 0.6293], ["Mg", 0.8806, 0.0279, 0.2513], ["Mg", 0.4879, 0.917, 0.5602], ["Mg", 0.2619, 0.0045, 0.3777], ["Y", 0.3678, 0.3335, 0.5431], ["Mg", 0.1071, 0.181, 0.7798], ["O", 0.4451, 0.1049, 0.4227], ["N", 0.7237, 0.7149, 0.6746], ["Y", 0.6722, 0.2507, 0.5299], ["O", 0.7257, 0.5832, 0.8932], ["Y", 0.5061, 0.9483, 0.2729], ["Y", 0.2494, 0.0189, 0.2616], ["O", 0.2945, 0.2353, 0.7342], ["N", 0.3985, 0.7152, 0.2737], ["Y", 0.658, 0.8447, 0.4855], ["Mg", 0.8911, 0.5022, 0.604], ["O", 0.4857, 0.6569, 0.8308], ["O", 0.7484, 0.1061, 0.2388], ["O", 0.4976, 0.4696, 0.4723], ["O", 0.6739, 0.4103, 0.6743], ["Y", 0.4323, 0.8155, 0.8061], ["O", 0.6614, 0.0461, 0.5144], ["O", 0.718, 0.3623, 0.455], ["O", 0.9814, 0.1923, 0.5272], ["Y", 0.5094, 0.7075, 0.6684], ["O", 0.8499, 0.833, 0.5251], ["O", 0.2475, 0.8885, 0.8079], ["O", 0.6067, 0.0401, 0.3518], ["Mg", 0.9389, 0.1785, 0.6724], ["O", 0.8268, 0.8929, 0.839], ["Y", 0.1141, 0.007, 0.6757], ["O", 0.5465, 0.0697, 0.6206], ["O", 0.7538, 0.2573, 0.8241], ["Y", 0.2956, 0.5323, 0.2226], ["O", 0.0699, 0.7804, 0.2554], ["O", 0.5949, 0.8036, 0.5835], ["O", 0.5035, 0.1333, 0.7346], ["Mg", 0.9541, 0.8548, 0.2921], ["N", 0.2427, 0.1686, 0.6124], ["Y", 0.1709, 0.2697, 0.3092], ["O", 0.2205, 0.6496, 0.3929], ["O", 0.0696, 0.0465, 0.2509], ["Mg", 0.403, 0.6375, 0.5639], ["N", 0.2367, 0.3529, 0.3921], ["Y", 0.0569, 0.0522, 0.5543], ["Mg", 0.79, 0.8346, 0.606], ["N", 0.1867, 0.1224, 0.4769], ["O", 0.0136, 0.6319, 0.8647], ["O", 0.7507, 0.5319, 0.5608], ["Y", 0.1565, 0.6535, 0.3111], ["N", 0.7557, 0.8247, 0.296], ["Mg", 0.9276, 0.7173, 0.5492], ["O", 0.3234, 0.1801, 0.3292], ["N", 0.4089, 0.76, 0.4966], ["N", 0.5596, 0.7691, 0.3997], ["O", 0.0778, 0.4388, 0.4698], ["Y", 0.9982, 0.8825, 0.4369], ["O", 0.5013, 0.1922, 0.2507], ["O", 0.3646, 0.5165, 0.7105], ["Mg", 0.6946, 0.5231, 0.4805], ["Y", 0.3686, 0.1168, 0.8075], ["Mg", 0.0992, 0.5533, 0.8142], ["O", 0.0157, 0.8533, 0.6085], ["N", 0.5742, 0.8901, 0.7347], ["Y", 0.7623, 0.9703, 0.3623], ["O", 0.8064, 0.2082, 0.7144], ["Mg", 0.321, 0.0425, 0.4898], ["Mg", 0.6708, 0.6911, 0.8502], ["N", 0.9197, 0.5185, 0.3359], ["Mg", 0.2892, 0.3439, 0.6599], ["O", 0.0499, 0.6284, 0.5513], ["O", 0.9407, 0.1444, 0.3181], ["O", 0.452, 0.4934, 0.6109], ["O", 0.5239, 0.3644, 0.8016], ["Y", 0.4116, 0.861, 0.404], ["O", 0.1106, 0.3468, 0.6457], ["Y", 0.0672, 0.4042, 0.5573], ["Mg", 0.7816, 0.5762, 0.3597], ["O", 0.0631, 0.919, 0.3566], ["Mg", 0.6547, 0.193, 0.4056], ["N", 0.8366, 0.3038, 0.5929], ["Mg", 0.5095, 0.3109, 0.7234], ["O", 0.4627, 0.1997, 0.5384], ["Mg", 0.9117, 0.3153, 0.776], ["Mg", 0.3698, 0.0785, 0.6028], ["O", 0.8632, 0.2639, 0.3951], ["Y", 0.5367, 0.649, 0.3209], ["O", 0.9734, 0.0634, 0.7261], ["Mg", 0.1834, 0.806, 0.7365], ["Mg", 0.4856, 0.3368, 0.2899], ["O", 0.854, 0.648, 0.4344], ["O", 0.2664, 0.9206, 0.6731], ["O", 0.2971, 0.9118, 0.556], ["Y", 0.1582, 0.5242, 0.6952], ["O", 0.2434, 0.6759, 0.7616], ["O", 0.2759, 0.464, 0.5304], ["O", 0.3624, 0.9447, 0.2103], ["Y", 0.0342, 0.2231, 0.4405], ["O", 0.8918, 0.0338, 0.6189], ["Y", 0.3604, 0.4533, 0.7896], ["O", 0.5803, 0.465, 0.3492], ["Y", 0.7827, 0.8676, 0.7444], ["Y", 0.8873, 0.3127, 0.3037], ["O", 0.9283, 0.5062, 0.7698], ["O", 0.0217, 0.8346, 0.7418], ["Y", 0.9489, 0.4912, 0.4221], ["Y", 0.3157, 0.549, 0.4451], ["Mg", 0.6387, 0.5297, 0.6245], ["O", 0.5193, 0.0332, 0.8405], ["Y", 0.855, 0.6188, 0.7139], ["Mg", 0.8094, 0.1094, 0.5702], ["O", 0.3855, 0.4294, 0.2649], ["O", 0.865, 0.9861, 0.4362], ["Mg", 0.6523, 0.1096, 0.7677], ["Y", 0.0306, 0.8486, 0.829], ["O", 0.7789, 0.6649, 0.7912], ["N", 0.1214, 0.3782, 0.7891], ["O", 0.1982, 0.8653, 0.4473], ["Mg", 0.1711, 0.7698, 0.6144], ["Mg", 0.464, 0.974, 0.6873], ["H", 0.3091, 0.8532, 0.1943], ["H", 0.5251, 0.1981, 0.2134], ["H", 0.7423, 0.1326, 0.2026], ["H", 0.0341, 0.7391, 0.221], ["H", 0.6107, 0.1119, 0.8527], ["H", 0.8432, 0.9727, 0.8603], ["H", 0.0166, 0.6303, 0.9032], ["H", 0.6917, 0.5504, 0.9286]]}, "structure_after_r2scan": {"lattice_angstrom": [[10.97, 0.0, 0.0], [-5.485, 9.5, 0.0], [0.0, 0.0, 25.102]], "sites_fractional": [["W", 0.0991, 0.5865, 0.0541], ["S", 0.7675, 0.2554, 0.9926], ["S", 0.766, 0.2537, 0.1173], ["W", 0.2676, 0.9217, 0.0542], ["S", 0.9314, 0.5878, 0.993], ["S", 0.9344, 0.5883, 0.1177], ["W", 0.0995, 0.0882, 0.0552], ["S", 0.7673, 0.7572, 0.9933], ["S", 0.7673, 0.7555, 0.1185], ["W", 0.2651, 0.4201, 0.0542], ["S", 0.9323, 0.0873, 0.993], ["S", 0.9332, 0.0879, 0.1182], ["W", 0.4333, 0.7554, 0.0538], ["S", 0.0989, 0.42, 0.9917], ["S", 0.1007, 0.4225, 0.1175], ["W", 0.4307, 0.2534, 0.0549], ["S", 0.0988, 0.9211, 0.9924], ["S", 0.1018, 0.9217, 0.1174], ["W", 0.6024, 0.5893, 0.0554], ["S", 0.2648, 0.2535, 0.9921], ["S", 0.2656, 0.2547, 0.1178], ["W", 0.7656, 0.9213, 0.0558], ["S", 0.4346, 0.5874, 0.9922], ["S", 0.4337, 0.589, 0.1161], ["W", 0.5988, 0.0877, 0.0543], ["S", 0.2659, 0.754, 0.9913], ["S", 0.2653, 0.7523, 0.1157], ["W", 0.7667, 0.4213, 0.0556], ["S", 0.433, 0.0887, 0.9915], ["S", 0.433, 0.089, 0.1161], ["W", 0.9327, 0.7549, 0.0554], ["S", 0.5981, 0.4186, 0.9946], ["S", 0.5987, 0.4201, 0.1179], ["W", 0.9344, 0.2549, 0.0552], ["S", 0.6009, 0.922, 0.992], ["S", 0.5973, 0.9209, 0.1174], ["N", 0.1129, 0.4374, 0.2733], ["O", 0.0359, 0.626, 0.6649], ["Mg", 0.227, 0.7607, 0.5049], ["Y", 0.4099, 0.3095, 0.4107], ["Mg", 0.7159, 0.254, 0.659], ["Y", 0.7665, 0.4664, 0.8313], ["O", 0.3218, 0.9103, 0.3244], ["O", 0.1705, 0.0902, 0.8316], ["O", 0.322, 0.6935, 0.6292], ["Mg", 0.8839, 0.03, 0.2527], ["Mg", 0.5001, 0.9277, 0.5606], ["Mg", 0.2696, 0.01, 0.3783], ["Y", 0.3829, 0.3471, 0.5452], ["Mg", 0.1223, 0.1954, 0.7802], ["O", 0.454, 0.1107, 0.4224], ["N", 0.7377, 0.7274, 0.6759], ["Y", 0.6828, 0.2591, 0.5311], ["O", 0.7175, 0.5798, 0.8959], ["Y", 0.5117, 0.9534, 0.2735], ["Y", 0.2519, 0.0192, 0.263], ["O", 0.3086, 0.2508, 0.7352], ["N", 0.4031, 0.7193, 0.2729], ["Y", 0.6697, 0.8543, 0.4863], ["Mg", 0.9026, 0.5132, 0.6055], ["O", 0.5004, 0.6709, 0.832], ["O", 0.7527, 0.1093, 0.2385], ["O", 0.5065, 0.477, 0.4721], ["O", 0.6879, 0.4226, 0.6755], ["Y", 0.4451, 0.8279, 0.8067], ["O", 0.6742, 0.0562, 0.5148], ["O", 0.7273, 0.3698, 0.4555], ["O", 0.9937, 0.2016, 0.528], ["Y", 0.5237, 0.7215, 0.669], ["O", 0.8627, 0.8444, 0.5244], ["O", 0.2596, 0.9011, 0.8076], ["O", 0.6165, 0.0503, 0.3505], ["Mg", 0.9516, 0.191, 0.6732], ["O", 0.8416, 0.905, 0.8412], ["Y", 0.1208, 0.0167, 0.6746], ["O", 0.5595, 0.0821, 0.6207], ["O", 0.768, 0.269, 0.826], ["Y", 0.2985, 0.5356, 0.2239], ["O", 0.0737, 0.7812, 0.2564], ["O", 0.6084, 0.8144, 0.5832], ["O", 0.5159, 0.1447, 0.7355], ["Mg", 0.9569, 0.8555, 0.2927], ["N", 0.2544, 0.18, 0.6124], ["Y", 0.1768, 0.2736, 0.3096], ["O", 0.2272, 0.6558, 0.3936], ["O", 0.072, 0.0458, 0.2487], ["Mg", 0.4144, 0.6475, 0.565], ["N", 0.2444, 0.3604, 0.3919], ["Y", 0.0704, 0.0628, 0.5537], ["Mg", 0.8046, 0.8448, 0.6062], ["N", 0.1966, 0.1307, 0.4748], ["O", 0.0231, 0.646, 0.8654], ["O", 0.7613, 0.5427, 0.5617], ["Y", 0.1609, 0.6584, 0.3124], ["N", 0.7601, 0.8304, 0.2958], ["Mg", 0.9382, 0.7258, 0.548], ["O", 0.3282, 0.184, 0.3292], ["N", 0.4191, 0.7698, 0.4961], ["N", 0.5668, 0.7763, 0.3996], ["O", 0.0873, 0.4459, 0.4704], ["Y", 0.0059, 0.8896, 0.4364], ["O", 0.5014, 0.1927, 0.2496], ["O", 0.3788, 0.5316, 0.7112], ["Mg", 0.703, 0.5296, 0.4811], ["Y", 0.3812, 0.129, 0.8086], ["Mg", 0.1133, 0.5686, 0.8141], ["O", 0.0268, 0.8619, 0.6074], ["N", 0.588, 0.9032, 0.7356], ["Y", 0.7677, 0.9758, 0.3629], ["O", 0.8201, 0.2216, 0.7157], ["Mg", 0.3318, 0.0517, 0.49], ["Mg", 0.6855, 0.7034, 0.8505], ["N", 0.9248, 0.5226, 0.3361], ["Mg", 0.3015, 0.3553, 0.6611], ["O", 0.0605, 0.6368, 0.5517], ["O", 0.9476, 0.1481, 0.3182], ["O", 0.4658, 0.5062, 0.6121], ["O", 0.5398, 0.3776, 0.8021], ["Y", 0.4184, 0.8674, 0.4048], ["O", 0.1234, 0.3586, 0.6468], ["Y", 0.0784, 0.4147, 0.5579], ["Mg", 0.7849, 0.5766, 0.3613], ["O", 0.0716, 0.9255, 0.3555], ["Mg", 0.6627, 0.201, 0.406], ["N", 0.8494, 0.3142, 0.5939], ["Mg", 0.5225, 0.3224, 0.7242], ["O", 0.4732, 0.2094, 0.5383], ["Mg", 0.926, 0.3279, 0.7774], ["Mg", 0.3802, 0.0878, 0.6033], ["O", 0.8713, 0.2692, 0.3961], ["Y", 0.5429, 0.6539, 0.3212], ["O", 0.986, 0.0763, 0.7275], ["Mg", 0.1962, 0.819, 0.7356], ["Mg", 0.4895, 0.3396, 0.2902], ["O", 0.8624, 0.6552, 0.4351], ["O", 0.2793, 0.9344, 0.6723], ["O", 0.3089, 0.9217, 0.5557], ["Y", 0.1742, 0.5387, 0.6948], ["O", 0.2573, 0.6902, 0.7616], ["O", 0.2875, 0.4734, 0.5313], ["O", 0.3595, 0.9372, 0.2089], ["Y", 0.0397, 0.2297, 0.4413], ["O", 0.9069, 0.0441, 0.6201], ["Y", 0.374, 0.467, 0.7901], ["O", 0.5848, 0.4697, 0.3488], ["Y", 0.7951, 0.8803, 0.7452], ["Y", 0.8916, 0.315, 0.3057], ["O", 0.9404, 0.5181, 0.7714], ["O", 0.0346, 0.8474, 0.7411], ["Y", 0.9582, 0.4983, 0.4229], ["Y", 0.3233, 0.5553, 0.4458], ["Mg", 0.652, 0.5423, 0.6261], ["O", 0.5308, 0.0449, 0.8423], ["Y", 0.8678, 0.6305, 0.7153], ["Mg", 0.8224, 0.1192, 0.5715], ["O", 0.3896, 0.4319, 0.2634], ["O", 0.8734, 0.9934, 0.4359], ["Mg", 0.6652, 0.1223, 0.7688], ["Y", 0.0437, 0.862, 0.8276], ["O", 0.798, 0.6798, 0.7937], ["N", 0.1358, 0.3922, 0.7904], ["O", 0.2061, 0.8727, 0.4474], ["Mg", 0.1813, 0.7819, 0.6145], ["Mg", 0.4768, 0.9869, 0.6877], ["H", 0.3034, 0.8369, 0.2042], ["H", 0.5323, 0.2026, 0.2132], ["H", 0.7489, 0.1421, 0.2032], ["H", 0.0314, 0.734, 0.2234], ["H", 0.6227, 0.1239, 0.8537], ["H", 0.8609, 0.9883, 0.8608], ["H", 0.0319, 0.6465, 0.9036], ["H", 0.6472, 0.5246, 0.922]]}, "definitions": "The barrier for holes is the channel's valence edge less the insulator's, and that for electrons is the insulator's conduction edge less the channel's. By our own rule, the glass's valence edge passes over one filled level for every 20 anions, which in oxides usually puts it 0.2 to 0.7 eV under the highest, and with nitrogen can put it further. Its conduction edge passes over up to as many empty levels that are spread over fewer than ten atoms.", "notes_on_the_results": {"why_null": "Most of this design's stacks have no gap, so charge can cross their interfaces and pin the line-up. The mean barriers are left null, as are those of each stack with no gap."}, "run_times": ["r²SCAN and HSE06 on the channel in our DFT code, 2 runs (3 to 12 atoms): 22 to 28 s each on 16 vCPUs (AMD EPYC, Intel Xeon).", "melt, quench and vibrations of the glass with PET-MAD, 6 runs (111 atoms): 2,197 to 2,276 s each on 4 vCPUs (AMD EPYC).", "r²SCAN relaxation of the glass in our DFT code, 6 runs (111 atoms): 124 to 615 s each on 16 vCPUs (AMD EPYC, Intel Xeon).", "levels of the glass in our DFT code, once with HSE06 and twice with dielectric-dependent PBE0, 6 runs (111 atoms): 266 to 409 s each on 16 vCPUs (AMD EPYC).", "melt and quench of the film with PET-MAD, 16 runs (136 atoms): 1,553 to 2,861 s each on 4 vCPUs (AMD EPYC).", "relaxation of the sheet on the film with PET-MAD and D3, 16 runs (172 atoms): 192 to 574 s each on 4 vCPUs (AMD EPYC, Intel Xeon).", "r²SCAN+rVV10 relaxation of the stack in our DFT code, 16 runs (172 atoms): 74 to 234 s each on 16 vCPUs (AMD EPYC)."]}